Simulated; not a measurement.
{"material": "VNi₂ on β-Ga₂O₃(001)", "family": "contacts to zinc oxide and gallium oxide", "design": {"semiconductor": "beta-Ga2O3", "face": "(001)", "contact": "VNi2"}, "name": "VNi₂ on β-Ga₂O₃(001)", "semiconductor": "beta-Ga2O3", "semiconductor_face": "(001)", "contact": "VNi2", "contact_structure": "relaxed from COD 1523674", "contact_space_group": "Immm", "spin": "none, so any magnetic order is left out", "terminating_element": null, "segregated_element": null, "method": "Periodic cells of alternating semiconductor and contact, each with two interfaces and its own orientation of the contact, which takes the strain. The learned potential PET-MAD chose each cell's endings and arrangement. The DFT code then relaxed all but the semiconductor's middle in r²SCAN (PAW, 480 eV). A barrier joins r²SCAN's Fermi level to the bulk's HSE06 band edges through the electrostatic potential in that middle. It and the interface energy are means of the cell's two interfaces. The interface energy is against the bulk semiconductor and the strained contact, whose strain energy is the learned potential's, at the chemical potentials given, which are in the middle of any range that is left free, and against the pure element for any added atoms. That with no reservoir has each cell at the potentials that favour it least, of those that the two crystals allow. A relaxation has settled once its forces are under 0.12 eV/Å and the next step promises under 0.03 eV, or once they are under 0.35 eV/Å and two steps have gained under 0.03 eV.", "check_against_measurements": {"summary": "This method failed its comparison with measurements on such contacts. Against published electron barriers of 28 contacts on ZnO and β-Ga₂O₃, it was 0.57 eV off (root mean square), and 0.28 eV too low on average. The difference between two contacts was 0.75 eV off, which is worse than the 0.25 eV of predicting none, as it makes barriers vary with the metal far more than measured ones do. Compounds and interface energies are unchecked. That comparison came before the search was made to favour stoichiometric faces, and a rerun of most of its cases was still worse than predicting none. The calculated gaps of ZnO and β-Ga₂O₃ are only 2.50 and 4.19 eV, against a measured 3.35 (as quoted in Allen's thesis, University of Canterbury, 2008) and 4.88 (as quoted by Mock et al., Physical Review B 96, 245205, 2017), so hole barriers are probably too low. So these values are this method's, and aren't known to be a real contact's.", "properties": {}}, "notes": ["every interface is clean and at 0 K; the search lets the outer 3 to 4 Å of each crystal mix, which for a reactive metal can take up most or all of the contact, as that may be only 11 Å thick", "the search is short and can miss the lowest arrangement, and the barriers have no image lowering or band bending", "the k-mesh is shifted to leave out the zone's centre, so states at a band's very edge aren't sampled; a negative barrier means that the Fermi level lies in the band, and its size is rough", "in choosing the cells, any more or less O than a stoichiometric face has was priced at whichever end of the semiconductor's range of chemical potentials favours it least"], "caution": "Some of these results are doubtful; see the notes after them.", "electron_barrier_eV": 0.17, "hole_barrier_eV": 4.01, "hse06_band_gap_eV": 4.19, "interface_energy_J_per_m2": 1.47, "interface_energy_with_no_reservoir_J_per_m2": 2.1, "values_are": "means over the cells", "cells_without_a_result": 0, "barrier_standard_error_eV": 0.14, "barrier_standard_error_is": "from the 0.27 eV by which such a contact's cells usually scatter", "chemical_potentials_against_the_elements_eV": {"Ga": -2.61, "O": -1.74, "V": -0.34, "Ni": -0.17}, "cells": [{"contact_face": "(011)", "contact_strains_percent": [1.8, 0.4], "area_angstrom2": 74.5, "formula": "Ga64Ni56O96V35", "electron_barrier_eV": 0.16, "hole_barrier_eV": 4.02, "interface_energy_J_per_m2": 1.79, "k_mesh": [4, 4, 1], "largest_force_eV_per_angstrom": 0.087, "relaxation_settled": true, "thickest_mixed_layer_angstrom": 0.0, "contact_atoms": 91, "contact_atoms_over_3.6_angstrom_from_the_semiconductors": 57, "structure_from_the_learned_potential": {"lattice_angstrom": [[4.557, 6.128, 0.0], [-7.596, 6.128, 0.0], [0.98, -1.033, 36.86]], "species": ["V", "V", "V", "V", "V", "V", "V", "Ni", "Ni", "Ni", "Ni", "Ni", "Ni", "Ni", "Ni", "Ni", "Ni", "Ni", "Ni", "Ni", "Ni", "V", "V", "V", "V", "V", "V", "V", "Ga", "O", "O", "O", "O", "Ga", "O", "O", "Ga", "Ga", "O", "O", "Ga", "Ga", "Ga", "Ga", "O", "O", "O", "O", "O", "O", "O", "O", "Ga", "Ga", "Ga", "Ga", "O", "O", "O", "O", "Ga", "Ga", "Ga", "Ga", "O", "O", "O", "O", "O", "O", "O", "O", "Ga", "Ga", "Ga", "Ga", "O", "O", "O", "O", "Ga", "Ga", "Ga", "Ga", "O", "O", "O", "O", "O", "O", "O", "O", "Ga", "Ga", "Ga", "Ga", "O", "O", "O", "O", "Ga", "Ga", "Ga", "Ga", "O", "O", "O", "O", "O", "O", "O", "O", "Ga", "Ga", "Ga", "Ga", "O", "O", "O", "O", "Ga", "Ga", "Ga", "Ga", "O", "O", "O", "O", "O", "O", "O", "O", "Ga", "Ga", "Ga", "Ga", "O", "O", "O", "O", "Ga", "Ga", "Ga", "Ga", "O", "O", "O", "O", "O", "O", "O", "O", "Ga", "Ga", "Ga", "Ga", "O", "O", "O", "O", "Ga", "Ga", "Ga", "Ga", "O", "O", "O", "O", "O", "O", "O", "O", "Ga", "Ga", "Ga", "Ga", "O", "O", "Ga", "Ga", "O", "O", "Ga", "O", "O", "O", "O", "Ga", "V", "V", "V", "V", "V", "V", "V", "Ni", "Ni", "Ni", "Ni", "Ni", "Ni", "Ni", "Ni", "Ni", "Ni", "Ni", "Ni", "Ni", "Ni", "V", "V", "V", "V", "V", "V", "V", "Ni", "Ni", "Ni", "Ni", "Ni", "Ni", "Ni", "Ni", "Ni", "Ni", "Ni", "Ni", "Ni", "Ni", "V", "V", "V", "V", "V", "V", "V", "Ni", "Ni", "Ni", "Ni", "Ni", "Ni", "Ni", "Ni", "Ni", "Ni", "Ni", "Ni", "Ni", "Ni"], "cartesian_positions_angstrom": [[0.179, 7.1, -15.392], [-2.274, 6.217, -15.356], [-1.917, 1.834, -15.289], [-4.604, 5.311, -15.263], [0.453, 2.684, -15.248], [-2.366, 10.553, -15.213], [-4.758, 9.689, -15.207], [0.95, 4.883, -14.274], [-3.844, 3.129, -14.252], [3.407, 5.791, -14.231], [-1.416, 4.039, -14.235], [-6.38, 6.694, -14.2], [-4.03, 7.62, -14.182], [-1.632, 8.47, -14.186], [-0.914, 6.293, -13.399], [1.506, 7.036, -13.317], [-3.214, 5.359, -13.223], [-0.652, 1.895, -13.118], [1.672, 2.84, -12.999], [-5.544, 4.436, -12.98], [-3.417, 9.745, -12.918], [-2.592, 3.042, -12.309], [2.377, 5.12, -12.203], [-5.089, 6.83, -12.169], [-2.818, 11.998, -12.164], [-2.573, 7.524, -12.157], [-0.137, 4.599, -12.113], [-0.192, 8.032, -11.877], [-4.267, 4.435, -10.86], [-3.576, 6.343, -10.852], [3.116, 6.018, -10.753], [-0.078, 6.169, -10.746], [-6.266, 6.434, -10.683], [-3.123, 9.642, -10.442], [-1.726, 8.186, -10.416], [1.555, 8.284, -10.326], [1.394, 3.342, -10.32], [-1.467, 3.395, -10.162], [-4.614, 8.579, -9.847], [-0.046, 2.333, -9.606], [1.505, 6.532, -9.531], [-1.459, 6.605, -9.365], [-0.041, 0.481, -9.327], [-4.582, 6.799, -9.23], [-4.558, 4.814, -8.966], [-3.006, 10.789, -8.886], [1.473, 4.682, -8.831], [-1.587, 4.729, -8.806], [0.02, 6.78, -8.146], [2.991, 6.716, -8.119], [-2.995, 6.809, -8.117], [-6.096, 6.753, -8.027], [-1.518, 10.921, -7.485], [3.008, 4.794, -7.445], [-3.039, 4.822, -7.438], [0.01, 4.83, -7.395], [-1.497, 9.022, -7.285], [-3.018, 2.906, -7.26], [-4.572, 9.031, -7.133], [-0.026, 2.949, -7.024], [0.022, 8.109, -6.811], [-1.532, 1.933, -6.787], [-3.015, 8.139, -6.767], [1.492, 1.984, -6.73], [-3.041, 11.253, -6.308], [-4.558, 5.132, -6.315], [1.521, 5.21, -6.27], [-1.526, 5.221, -6.276], [0.0, 7.636, -5.062], [-1.529, 1.459, -5.039], [-3.033, 7.612, -5.042], [-6.074, 7.569, -5.013], [-3.038, 10.878, -4.484], [-4.557, 4.751, -4.484], [1.519, 4.751, -4.484], [-1.519, 4.751, -4.484], [0.0, 3.757, -4.196], [-4.557, 9.885, -4.196], [-3.038, 3.757, -4.196], [-1.519, 9.885, -4.196], [0.0, 1.848, -3.866], [-4.557, 7.976, -3.866], [1.519, 7.976, -3.866], [-1.519, 7.976, -3.866], [-3.038, 12.213, -3.178], [-4.557, 6.085, -3.178], [1.519, 6.085, -3.178], [-1.519, 6.085, -3.178], [0.0, 8.141, -2.462], [-1.519, 2.013, -2.462], [-3.038, 8.141, -2.462], [-6.076, 8.141, -2.462], [0.0, 6.251, -1.775], [3.038, 6.251, -1.775], [-3.038, 6.251, -1.775], [-6.076, 6.251, -1.775], [0.0, 4.341, -1.445], [3.038, 4.341, -1.445], [-3.038, 4.341, -1.445], [-1.519, 10.469, -1.445], [0.0, 9.476, -1.156], [-1.519, 3.348, -1.156], [-3.038, 9.476, -1.156], [1.519, 3.348, -1.156], [0.0, 0.476, -0.616], [-4.557, 6.604, -0.616], [1.519, 6.604, -0.616], [-1.519, 6.604, -0.616], [0.0, 9.008, 0.616], [-1.519, 2.88, 0.616], [-3.038, 9.008, 0.616], [1.519, 2.88, 0.616], [0.0, 0.008, 1.156], [-4.557, 6.136, 1.156], [1.519, 6.136, 1.156], [-1.519, 6.136, 1.156], [0.0, 5.143, 1.445], [3.038, 5.143, 1.445], [-3.038, 5.143, 1.445], [-6.076, 5.143, 1.445], [0.0, 3.233, 1.775], [-4.557, 9.361, 1.775], [-3.038, 3.233, 1.775], [-1.519, 9.361, 1.775], [0.0, 1.343, 2.462], [-4.557, 7.471, 2.462], [1.519, 7.471, 2.462], [-1.519, 7.471, 2.462], [0.0, 9.527, 3.178], [-1.519, 3.399, 3.178], [-3.038, 9.527, 3.178], [1.519, 3.399, 3.178], [0.0, 7.636, 3.866], [-1.519, 1.509, 3.866], [-3.038, 7.636, 3.866], [-6.076, 7.636, 3.866], [0.0, 5.727, 4.196], [3.038, 5.727, 4.196], [-3.038, 5.727, 4.196], [-6.076, 5.727, 4.196], [-4.557, 4.734, 4.484], [-1.519, 4.734, 4.484], [-3.038, 10.861, 4.484], [1.519, 4.734, 4.484], [-0.0, 1.847, 5.062], [-4.563, 8.001, 5.042], [1.528, 8.025, 5.04], [-1.521, 8.044, 5.013], [-4.556, 4.358, 6.308], [-1.522, 4.274, 6.27], [-3.038, 10.481, 6.316], [1.526, 4.266, 6.277], [-1.492, 7.501, 6.73], [-4.58, 7.472, 6.766], [1.532, 7.551, 6.788], [-0.022, 1.375, 6.811], [0.026, 6.535, 7.024], [-3.023, 6.579, 7.125], [3.018, 6.577, 7.26], [-6.098, 6.59, 7.285], [-0.011, 4.654, 7.394], [3.04, 4.661, 7.44], [-3.01, 4.69, 7.445], [-1.52, 10.818, 7.486], [-1.499, 8.858, 8.027], [-4.6, 8.803, 8.114], [-2.991, 2.769, 8.117], [-0.02, 2.706, 8.142], [1.585, 4.756, 8.807], [-1.472, 4.8, 8.83], [-4.593, 4.822, 8.886], [-3.037, 10.796, 8.968], [-3.012, 8.811, 9.23], [0.04, 9.003, 9.326], [1.458, 2.879, 9.36], [-1.508, 2.954, 9.533], [0.051, 7.15, 9.607], [-2.982, 7.024, 9.828], [1.473, 6.088, 10.162], [-1.393, 6.144, 10.314], [3.009, 7.331, 10.333], [-5.867, 7.43, 10.416], [-4.472, 5.973, 10.437], [-1.328, 9.177, 10.683], [0.081, 3.315, 10.742], [-3.116, 3.464, 10.75], [-4.01, 9.26, 10.855], [-3.336, 11.173, 10.861], [0.2, 1.464, 11.873], [0.134, 4.874, 12.109], [-5.014, 8.087, 12.159], [-0.204, 9.742, 12.163], [-2.495, 8.792, 12.175], [-2.379, 4.371, 12.2], [2.599, 6.439, 12.307], [-4.179, 5.876, 12.925], [-2.047, 11.18, 12.984], [-1.672, 6.653, 12.998], [0.652, 7.593, 13.112], [-4.375, 10.26, 13.231], [-1.505, 2.452, 13.31], [0.919, 3.196, 13.403], [-5.963, 7.149, 14.19], [-3.564, 7.998, 14.187], [-1.211, 8.924, 14.202], [1.415, 5.449, 14.232], [-3.404, 3.696, 14.233], [3.845, 6.36, 14.254], [-0.951, 4.604, 14.273], [-5.225, 5.062, 15.215], [-2.832, 5.924, 15.207], [-2.984, 10.304, 15.264], [-0.448, 6.804, 15.248], [1.919, 7.652, 15.288], [2.277, 3.271, 15.359], [-0.179, 2.386, 15.391], [2.763, 5.511, 16.337], [-2.278, 8.138, 16.309], [0.376, 4.618, 16.345], [-4.647, 7.251, 16.324], [-2.043, 3.741, 16.319], [-7.006, 6.382, 16.362], [0.108, 9.015, 16.317], [-4.058, 9.46, 17.426], [-1.494, 5.953, 17.332], [1.152, 2.451, 17.43], [-3.877, 5.083, 17.338], [-1.26, 1.576, 17.399], [-1.692, 10.337, 17.385], [0.902, 6.834, 17.362], [-3.112, 2.918, 18.41], [4.096, 5.536, 18.451], [-0.947, 8.168, 18.407], [1.697, 4.666, 18.438], [-3.306, 7.291, 18.431], [-0.713, 3.788, 18.422], [-5.664, 6.414, 18.455], [2.241, 6.88, 19.463], [-2.736, 9.502, 19.525], [-0.17, 6.005, 19.431], [-5.12, 8.632, 19.53], [-2.555, 5.125, 19.437], [0.079, 1.623, 19.5], [-4.92, 4.248, 19.479], [3.024, 4.715, 20.543], [-1.966, 7.333, 20.539], [0.605, 3.837, 20.515], [-4.335, 6.446, 20.555], [-1.783, 2.945, 20.524], [-6.722, 5.57, 20.547], [0.393, 8.202, 20.5]]}, "structure_relaxed_in_r2scan": {"lattice_angstrom": [[4.557, 6.128, 0.0], [-7.596, 6.128, 0.0], [0.962, -1.023, 36.875]], "species": ["V", "V", "V", "V", "V", "V", "V", "Ni", "Ni", "Ni", "Ni", "Ni", "Ni", "Ni", "Ni", "Ni", "Ni", "Ni", "Ni", "Ni", "Ni", "V", "V", "V", "V", "V", "V", "V", "Ga", "O", "O", "O", "O", "Ga", "O", "O", "Ga", "Ga", "O", "O", "Ga", "Ga", "Ga", "Ga", "O", "O", "O", "O", "O", "O", "O", "O", "Ga", "Ga", "Ga", "Ga", "O", "O", "O", "O", "Ga", "Ga", "Ga", "Ga", "O", "O", "O", "O", "O", "O", "O", "O", "Ga", "Ga", "Ga", "Ga", "O", "O", "O", "O", "Ga", "Ga", "Ga", "Ga", "O", "O", "O", "O", "O", "O", "O", "O", "Ga", "Ga", "Ga", "Ga", "O", "O", "O", "O", "Ga", "Ga", "Ga", "Ga", "O", "O", "O", "O", "O", "O", "O", "O", "Ga", "Ga", "Ga", "Ga", "O", "O", "O", "O", "Ga", "Ga", "Ga", "Ga", "O", "O", "O", "O", "O", "O", "O", "O", "Ga", "Ga", "Ga", "Ga", "O", "O", "O", "O", "Ga", "Ga", "Ga", "Ga", "O", "O", "O", "O", "O", "O", "O", "O", "Ga", "Ga", "Ga", "Ga", "O", "O", "O", "O", "Ga", "Ga", "Ga", "Ga", "O", "O", "O", "O", "O", "O", "O", "O", "Ga", "Ga", "Ga", "Ga", "O", "O", "Ga", "Ga", "O", "O", "Ga", "O", "O", "O", "O", "Ga", "V", "V", "V", "V", "V", "V", "V", "Ni", "Ni", "Ni", "Ni", "Ni", "Ni", "Ni", "Ni", "Ni", "Ni", "Ni", "Ni", "Ni", "Ni", "V", "V", "V", "V", "V", "V", "V", "Ni", "Ni", "Ni", "Ni", "Ni", "Ni", "Ni", "Ni", "Ni", "Ni", "Ni", "Ni", "Ni", "Ni", "V", "V", "V", "V", "V", "V", "V", "Ni", "Ni", "Ni", "Ni", "Ni", "Ni", "Ni", "Ni", "Ni", "Ni", "Ni", "Ni", "Ni", "Ni"], "cartesian_positions_angstrom": [[0.173, 7.1, -15.42], [-2.282, 6.212, -15.348], [-1.912, 1.844, -15.3], [-4.592, 5.31, -15.263], [0.472, 2.676, -15.255], [-2.354, 10.559, -15.212], [-4.741, 9.688, -15.195], [0.958, 4.85, -14.289], [-3.844, 3.108, -14.26], [3.426, 5.758, -14.22], [-1.408, 4.017, -14.238], [-6.375, 6.676, -14.22], [-4.014, 7.615, -14.177], [-1.624, 8.47, -14.179], [-0.865, 6.273, -13.427], [1.526, 7.001, -13.335], [-3.181, 5.348, -13.23], [-0.637, 1.858, -13.144], [1.68, 2.792, -13.011], [-5.539, 4.46, -12.98], [-3.407, 9.756, -12.894], [-2.588, 3.029, -12.339], [2.34, 5.104, -12.193], [-5.115, 6.766, -12.19], [-2.826, 12.072, -12.148], [-2.53, 7.543, -12.177], [-0.107, 4.563, -12.133], [-0.141, 7.923, -11.841], [-4.18, 4.432, -10.88], [-3.596, 6.39, -10.874], [3.119, 5.991, -10.69], [-0.063, 6.144, -10.704], [-6.239, 6.475, -10.638], [-3.13, 9.634, -10.45], [-1.706, 8.164, -10.418], [1.524, 8.252, -10.315], [1.38, 3.35, -10.308], [-1.494, 3.376, -10.166], [-4.623, 8.624, -9.768], [-0.061, 2.347, -9.551], [1.519, 6.508, -9.541], [-1.452, 6.591, -9.369], [-0.057, 0.486, -9.336], [-4.612, 6.813, -9.266], [-4.544, 4.829, -8.94], [-2.994, 10.795, -8.857], [1.477, 4.69, -8.766], [-1.574, 4.726, -8.774], [0.005, 6.785, -8.114], [2.999, 6.725, -8.081], [-3.009, 6.821, -8.111], [-6.097, 6.766, -8.002], [-1.516, 10.942, -7.498], [3.011, 4.81, -7.442], [-3.054, 4.847, -7.459], [0.006, 4.852, -7.396], [-1.499, 9.048, -7.209], [-3.022, 2.929, -7.198], [-4.57, 9.061, -7.042], [-0.023, 2.975, -6.958], [0.021, 8.111, -6.812], [-1.527, 1.95, -6.79], [-3.021, 8.134, -6.775], [1.492, 1.993, -6.735], [-3.038, 11.275, -6.283], [-4.558, 5.148, -6.292], [1.517, 5.234, -6.239], [-1.538, 5.233, -6.253], [0.001, 7.652, -5.038], [-1.528, 1.484, -5.019], [-3.032, 7.626, -5.023], [-6.075, 7.589, -4.993], [-3.038, 10.878, -4.484], [-4.557, 4.751, -4.484], [1.519, 4.751, -4.484], [-1.519, 4.751, -4.484], [0.0, 3.757, -4.196], [-4.557, 9.885, -4.196], [-3.038, 3.757, -4.196], [-1.519, 9.885, -4.196], [0.0, 1.848, -3.866], [-4.557, 7.976, -3.866], [1.519, 7.976, -3.866], [-1.519, 7.976, -3.866], [-3.038, 12.213, -3.178], [-4.557, 6.085, -3.178], [1.519, 6.085, -3.178], [-1.519, 6.085, -3.178], [0.0, 8.141, -2.462], [-1.519, 2.013, -2.462], [-3.038, 8.141, -2.462], [-6.076, 8.141, -2.462], [0.0, 6.251, -1.775], [3.038, 6.251, -1.775], [-3.038, 6.251, -1.775], [-6.076, 6.251, -1.775], [0.0, 4.341, -1.445], [3.038, 4.341, -1.445], [-3.038, 4.341, -1.445], [-1.519, 10.469, -1.445], [0.0, 9.476, -1.156], [-1.519, 3.348, -1.156], [-3.038, 9.476, -1.156], [1.519, 3.348, -1.156], [0.0, 0.476, -0.616], [-4.557, 6.604, -0.616], [1.519, 6.604, -0.616], [-1.519, 6.604, -0.616], [0.0, 9.008, 0.616], [-1.519, 2.88, 0.616], [-3.038, 9.008, 0.616], [1.519, 2.88, 0.616], [0.0, 0.008, 1.156], [-4.557, 6.136, 1.156], [1.519, 6.136, 1.156], [-1.519, 6.136, 1.156], [0.0, 5.143, 1.445], [3.038, 5.143, 1.445], [-3.038, 5.143, 1.445], [-6.076, 5.143, 1.445], [0.0, 3.233, 1.775], [-4.557, 9.361, 1.775], [-3.038, 3.233, 1.775], [-1.519, 9.361, 1.775], [0.0, 1.343, 2.462], [-4.557, 7.471, 2.462], [1.519, 7.471, 2.462], [-1.519, 7.471, 2.462], [0.0, 9.527, 3.178], [-1.519, 3.399, 3.178], [-3.038, 9.527, 3.178], [1.519, 3.399, 3.178], [0.0, 7.636, 3.866], [-1.519, 1.509, 3.866], [-3.038, 7.636, 3.866], [-6.076, 7.636, 3.866], [0.0, 5.727, 4.196], [3.038, 5.727, 4.196], [-3.038, 5.727, 4.196], [-6.076, 5.727, 4.196], [-4.557, 4.734, 4.484], [-1.519, 4.734, 4.484], [-3.038, 10.861, 4.484], [1.519, 4.734, 4.484], [-0.001, 1.831, 5.038], [-4.563, 7.985, 5.023], [1.528, 8.0, 5.019], [-1.52, 8.023, 4.993], [-4.557, 4.337, 6.283], [-1.517, 4.251, 6.239], [-3.037, 10.465, 6.292], [1.538, 4.251, 6.253], [-1.491, 7.491, 6.735], [-4.574, 7.478, 6.776], [1.528, 7.534, 6.79], [-0.02, 1.373, 6.812], [0.025, 6.51, 6.958], [-3.024, 6.551, 7.042], [3.023, 6.555, 7.198], [-6.095, 6.564, 7.209], [-0.005, 4.633, 7.396], [3.054, 4.637, 7.459], [-3.01, 4.674, 7.443], [-1.522, 10.798, 7.498], [-1.496, 8.846, 8.002], [-4.585, 8.791, 8.112], [-2.997, 2.759, 8.081], [-0.003, 2.7, 8.114], [1.575, 4.759, 8.775], [-1.475, 4.795, 8.766], [-4.6, 4.818, 8.858], [-3.05, 10.785, 8.941], [-2.982, 8.8, 9.267], [0.06, 8.999, 9.336], [1.454, 2.894, 9.368], [-1.517, 2.977, 9.542], [0.063, 7.138, 9.551], [-2.97, 6.989, 9.768], [1.496, 6.109, 10.167], [-1.377, 6.135, 10.308], [3.035, 7.36, 10.315], [-5.886, 7.449, 10.417], [-4.463, 5.978, 10.45], [-1.353, 9.138, 10.639], [0.066, 3.34, 10.705], [-3.116, 3.494, 10.69], [-3.995, 9.223, 10.876], [-3.411, 11.181, 10.879], [0.148, 1.561, 11.843], [0.111, 4.922, 12.134], [-5.061, 8.07, 12.177], [-0.207, 9.668, 12.148], [-2.475, 8.849, 12.191], [-2.336, 4.381, 12.194], [2.593, 6.457, 12.338], [-4.184, 5.857, 12.894], [-2.052, 11.154, 12.979], [-1.674, 6.693, 13.011], [0.642, 7.628, 13.144], [-4.409, 10.265, 13.23], [-1.521, 2.484, 13.335], [0.87, 3.213, 13.427], [-5.966, 7.143, 14.179], [-3.576, 7.998, 14.176], [-1.214, 8.937, 14.22], [1.413, 5.469, 14.237], [-3.42, 3.727, 14.22], [3.849, 6.377, 14.26], [-0.953, 4.635, 14.289], [-5.236, 5.054, 15.212], [-2.849, 5.926, 15.195], [-2.998, 10.303, 15.262], [-0.465, 6.809, 15.254], [1.918, 7.642, 15.3], [2.288, 3.273, 15.348], [-0.167, 2.386, 15.42], [2.77, 5.508, 16.341], [-2.288, 8.142, 16.314], [0.378, 4.62, 16.35], [-4.662, 7.253, 16.314], [-2.048, 3.731, 16.303], [-7.005, 6.384, 16.373], [0.107, 9.007, 16.319], [-4.06, 9.461, 17.434], [-1.513, 5.947, 17.321], [1.157, 2.452, 17.442], [-3.885, 5.084, 17.34], [-1.265, 1.574, 17.405], [-1.69, 10.338, 17.386], [0.895, 6.832, 17.371], [-3.121, 2.921, 18.416], [4.09, 5.541, 18.459], [-0.962, 8.165, 18.407], [1.686, 4.672, 18.456], [-3.313, 7.295, 18.437], [-0.717, 3.79, 18.419], [-5.665, 6.425, 18.467], [2.234, 6.888, 19.47], [-2.742, 9.506, 19.535], [-0.188, 6.01, 19.433], [-5.114, 8.643, 19.553], [-2.566, 5.129, 19.441], [0.074, 1.63, 19.503], [-4.937, 4.252, 19.489], [3.017, 4.731, 20.572], [-1.964, 7.337, 20.56], [0.591, 3.842, 20.524], [-4.339, 6.448, 20.561], [-1.8, 2.954, 20.534], [-6.734, 5.582, 20.556], [0.378, 8.206, 20.501]]}}, {"contact_face": "(011)", "contact_strains_percent": [1.8, 0.4], "area_angstrom2": 74.5, "formula": "Ga64Ni56O97V35", "electron_barrier_eV": 0.06, "hole_barrier_eV": 4.13, "interface_energy_J_per_m2": 1.74, "rough_electron_barriers_at_the_semiconductors_upper_and_lower_faces_from_the_field_in_its_middle_eV": [0.12, 0.0], "k_mesh": [4, 4, 1], "largest_force_eV_per_angstrom": 0.086, "relaxation_settled": true, "thickest_mixed_layer_angstrom": 0.0, "contact_atoms": 91, "contact_atoms_over_3.6_angstrom_from_the_semiconductors": 62, "structure_from_the_learned_potential": {"lattice_angstrom": [[4.557, 6.128, 0.0], [-7.596, 6.128, 0.0], [-2.032, 2.932, 37.01]], "species": ["V", "V", "V", "V", "V", "V", "V", "Ni", "Ni", "Ni", "Ni", "Ni", "Ni", "Ni", "Ni", "Ni", "Ni", "Ni", "Ni", "Ni", "Ni", "V", "V", "V", "V", "V", "V", "V", "O", "O", "O", "O", "O", "Ga", "Ga", "Ga", "O", "O", "O", "O", "Ga", "Ga", "Ga", "Ga", "Ga", "O", "O", "O", "O", "O", "O", "O", "O", "Ga", "Ga", "Ga", "Ga", "O", "O", "O", "O", "Ga", "Ga", "Ga", "Ga", "O", "O", "O", "O", "O", "O", "O", "O", "Ga", "Ga", "Ga", "Ga", "O", "O", "O", "O", "Ga", "Ga", "Ga", "Ga", "O", "O", "O", "O", "O", "O", "O", "O", "Ga", "Ga", "Ga", "Ga", "O", "O", "O", "O", "Ga", "Ga", "Ga", "Ga", "O", "O", "O", "O", "O", "O", "O", "O", "Ga", "Ga", "Ga", "Ga", "O", "O", "O", "O", "Ga", "Ga", "Ga", "Ga", "O", "O", "O", "O", "O", "O", "O", "O", "Ga", "Ga", "Ga", "Ga", "O", "O", "O", "O", "Ga", "Ga", "Ga", "Ga", "O", "O", "O", "O", "O", "O", "O", "O", "Ga", "Ga", "Ga", "Ga", "O", "O", "O", "O", "Ga", "Ga", "Ga", "Ga", "O", "O", "O", "O", "O", "O", "O", "O", "Ga", "Ga", "Ga", "Ga", "O", "O", "O", "Ga", "O", "Ga", "Ga", "Ga", "O", "O", "O", "O", "V", "V", "V", "V", "V", "V", "V", "Ni", "Ni", "Ni", "Ni", "Ni", "Ni", "Ni", "Ni", "Ni", "Ni", "Ni", "Ni", "Ni", "Ni", "V", "V", "V", "V", "V", "V", "V", "Ni", "Ni", "Ni", "Ni", "Ni", "Ni", "Ni", "Ni", "Ni", "Ni", "Ni", "Ni", "Ni", "Ni", "V", "V", "V", "V", "V", "V", "V", "Ni", "Ni", "Ni", "Ni", "Ni", "Ni", "Ni", "Ni", "Ni", "Ni", "Ni", "Ni", "Ni", "Ni"], "cartesian_positions_angstrom": [[0.999, 6.781, -15.479], [-1.436, 5.923, -15.445], [-1.138, 1.524, -15.437], [-3.852, 5.043, -15.405], [-1.693, 10.28, -15.355], [1.195, 2.42, -15.355], [-4.076, 9.414, -15.333], [-1.92, 3.704, -14.459], [0.193, 8.957, -14.385], [0.448, 4.576, -14.373], [2.807, 5.389, -14.351], [-6.951, 6.24, -14.328], [-2.262, 8.074, -14.315], [-4.579, 7.166, -14.296], [2.009, 7.62, -13.39], [-0.358, 6.808, -13.397], [-2.658, 5.83, -13.314], [-5.097, 4.943, -13.229], [-0.221, 2.387, -13.209], [2.116, 3.27, -13.027], [-3.06, 10.174, -12.996], [-2.998, 3.556, -12.449], [3.724, 6.284, -12.377], [-1.254, 8.794, -12.342], [-5.966, 7.083, -12.326], [-0.7, 4.71, -12.296], [1.46, 5.522, -12.222], [-3.608, 7.702, -12.111], [-4.582, 3.954, -11.541], [-0.011, 5.965, -10.796], [-3.129, 6.416, -10.762], [2.942, 6.15, -10.718], [-6.106, 6.397, -10.656], [-3.051, 9.806, -10.506], [1.466, 3.398, -10.466], [-1.499, 3.347, -10.268], [-1.469, 8.428, -10.188], [-4.475, 8.556, -10.128], [1.537, 8.372, -9.899], [0.008, 2.357, -9.802], [0.035, 9.399, -9.766], [-1.561, 6.518, -9.598], [-4.54, 6.686, -9.43], [1.484, 6.501, -9.429], [0.017, 0.523, -9.354], [-2.998, 10.847, -8.931], [1.512, 4.625, -8.869], [-1.579, 4.674, -8.841], [-4.555, 4.761, -8.756], [-0.04, 6.75, -8.194], [-3.018, 6.781, -8.146], [3.028, 6.719, -8.11], [-6.047, 6.773, -8.08], [-0.017, 4.794, -7.465], [3.014, 4.801, -7.457], [-3.017, 4.869, -7.385], [-6.063, 4.862, -7.385], [-1.48, 9.052, -7.259], [-3.067, 2.917, -7.174], [-4.549, 9.04, -7.214], [-0.028, 2.914, -7.11], [-3.014, 8.112, -6.821], [-0.006, 8.033, -6.792], [-1.548, 1.944, -6.785], [-6.076, 8.123, -6.771], [-3.049, 11.279, -6.304], [-4.545, 5.226, -6.254], [1.502, 5.177, -6.3], [-1.503, 5.217, -6.276], [-0.005, 7.598, -5.043], [-1.529, 1.461, -5.039], [-3.028, 7.643, -5.065], [-6.074, 7.606, -5.037], [-3.038, 10.878, -4.484], [-4.557, 4.751, -4.484], [1.519, 4.751, -4.484], [-1.519, 4.751, -4.484], [0.0, 3.757, -4.196], [-4.557, 9.885, -4.196], [-3.038, 3.757, -4.196], [-1.519, 9.885, -4.196], [0.0, 1.848, -3.866], [-4.557, 7.976, -3.866], [1.519, 7.976, -3.866], [-1.519, 7.976, -3.866], [-3.038, 12.213, -3.178], [-4.557, 6.085, -3.178], [1.519, 6.085, -3.178], [-1.519, 6.085, -3.178], [0.0, 8.141, -2.462], [-1.519, 2.013, -2.462], [-3.038, 8.141, -2.462], [-6.076, 8.141, -2.462], [0.0, 6.251, -1.775], [3.038, 6.251, -1.775], [-3.038, 6.251, -1.775], [-6.076, 6.251, -1.775], [0.0, 4.341, -1.445], [3.038, 4.341, -1.445], [-3.038, 4.341, -1.445], [-1.519, 10.469, -1.445], [0.0, 9.476, -1.156], [-1.519, 3.348, -1.156], [-3.038, 9.476, -1.156], [1.519, 3.348, -1.156], [0.0, 0.476, -0.616], [-4.557, 6.604, -0.616], [1.519, 6.604, -0.616], [-1.519, 6.604, -0.616], [0.0, 9.008, 0.616], [-1.519, 2.88, 0.616], [-3.038, 9.008, 0.616], [1.519, 2.88, 0.616], [0.0, 0.008, 1.156], [-4.557, 6.136, 1.156], [1.519, 6.136, 1.156], [-1.519, 6.136, 1.156], [0.0, 5.143, 1.445], [3.038, 5.143, 1.445], [-3.038, 5.143, 1.445], [-6.076, 5.143, 1.445], [0.0, 3.233, 1.775], [-4.557, 9.361, 1.775], [-3.038, 3.233, 1.775], [-1.519, 9.361, 1.775], [0.0, 1.343, 2.462], [-4.557, 7.471, 2.462], [1.519, 7.471, 2.462], [-1.519, 7.471, 2.462], [0.0, 9.527, 3.178], [-1.519, 3.399, 3.178], [-3.038, 9.527, 3.178], [1.519, 3.399, 3.178], [0.0, 7.636, 3.866], [-1.519, 1.509, 3.866], [-3.038, 7.636, 3.866], [-6.076, 7.636, 3.866], [0.0, 5.727, 4.196], [3.038, 5.727, 4.196], [-3.038, 5.727, 4.196], [-6.076, 5.727, 4.196], [-4.557, 4.734, 4.484], [-1.519, 4.734, 4.484], [-3.038, 10.861, 4.484], [1.519, 4.734, 4.484], [-0.002, 1.856, 5.052], [-4.561, 8.018, 5.025], [1.52, 7.992, 5.065], [-1.512, 8.029, 5.029], [-4.54, 4.291, 6.29], [-1.534, 4.268, 6.277], [-3.025, 10.456, 6.299], [1.499, 4.298, 6.272], [-4.553, 7.496, 6.754], [-1.5, 7.543, 6.77], [-0.014, 1.378, 6.802], [1.522, 7.542, 6.826], [-3.016, 6.561, 7.074], [-6.074, 6.576, 7.202], [0.0, 6.578, 7.206], [3.025, 6.565, 7.228], [3.024, 4.657, 7.395], [-0.026, 4.643, 7.407], [-1.487, 10.807, 7.445], [-3.029, 4.679, 7.453], [-4.59, 8.859, 8.038], [-1.492, 8.881, 8.102], [-0.037, 2.704, 8.131], [-3.006, 2.716, 8.222], [1.506, 4.746, 8.803], [-1.485, 4.792, 8.825], [-4.535, 4.831, 8.86], [-3.068, 10.906, 8.885], [-3.056, 8.986, 9.311], [1.489, 2.804, 9.363], [0.037, 9.057, 9.449], [-1.514, 2.924, 9.585], [-3.064, 7.156, 9.712], [0.011, 7.214, 10.084], [-6.17, 7.082, 10.08], [-1.571, 6.142, 10.187], [2.951, 7.113, 10.205], [1.449, 5.867, 10.248], [-4.502, 6.126, 10.4], [-3.038, 11.952, 10.452], [-4.546, 9.258, 10.578], [-1.446, 9.498, 10.666], [0.057, 3.071, 10.732], [-2.991, 3.486, 10.902], [0.596, 1.817, 12.06], [-4.545, 4.141, 12.168], [2.725, 6.86, 12.227], [0.028, 6.25, 12.244], [-2.332, 4.942, 12.26], [-4.712, 8.684, 12.274], [-2.215, 9.454, 12.32], [-3.048, 11.664, 12.917], [-5.193, 6.358, 12.998], [2.033, 4.733, 13.082], [-0.322, 3.839, 13.115], [-2.86, 7.253, 13.14], [-2.71, 2.804, 13.199], [-0.532, 8.166, 13.356], [-0.808, 1.576, 14.174], [1.506, 2.487, 14.222], [-3.707, 9.525, 14.267], [1.302, 6.805, 14.262], [-1.306, 10.374, 14.296], [-3.501, 5.062, 14.295], [-1.118, 5.936, 14.301], [-6.601, 6.352, 15.253], [3.178, 5.486, 15.257], [-4.272, 7.215, 15.279], [-1.591, 3.711, 15.272], [0.777, 4.592, 15.283], [-1.921, 8.106, 15.357], [0.548, 8.988, 15.372], [-4.802, 5.012, 16.399], [0.209, 2.371, 16.337], [-2.424, 5.879, 16.374], [-5.01, 9.382, 16.354], [-0.024, 6.77, 16.349], [-2.632, 10.27, 16.383], [2.392, 7.634, 16.323], [-5.578, 7.182, 17.411], [-0.565, 4.556, 17.383], [-3.2, 8.056, 17.42], [1.815, 5.438, 17.386], [-0.798, 8.934, 17.413], [4.194, 6.31, 17.399], [-2.945, 3.676, 17.399], [1.061, 7.587, 18.437], [-1.589, 11.112, 18.469], [-1.122, 2.336, 18.453], [-3.737, 5.85, 18.462], [1.243, 3.223, 18.453], [-1.332, 6.717, 18.434], [-3.98, 10.234, 18.466], [-4.281, 3.637, 19.479], [-6.915, 7.135, 19.526], [-1.89, 4.512, 19.489], [-4.527, 8.013, 19.513], [0.479, 5.388, 19.508], [-2.13, 8.896, 19.489], [2.855, 6.259, 19.524], [-5.062, 5.804, 20.539], [-0.092, 3.192, 20.573], [-2.647, 6.691, 20.512], [2.28, 4.063, 20.575], [-0.286, 7.562, 20.524], [-2.922, 11.061, 20.573], [-2.47, 2.304, 20.55]]}, "structure_relaxed_in_r2scan": {"lattice_angstrom": [[4.557, 6.128, 0.0], [-7.596, 6.128, 0.0], [-2.052, 2.936, 37.033]], "species": ["V", "V", "V", "V", "V", "V", "V", "Ni", "Ni", "Ni", "Ni", "Ni", "Ni", "Ni", "Ni", "Ni", "Ni", "Ni", "Ni", "Ni", "Ni", "V", "V", "V", "V", "V", "V", "V", "O", "O", "O", "O", "O", "Ga", "Ga", "Ga", "O", "O", "O", "O", "Ga", "Ga", "Ga", "Ga", "Ga", "O", "O", "O", "O", "O", "O", "O", "O", "Ga", "Ga", "Ga", "Ga", "O", "O", "O", "O", "Ga", "Ga", "Ga", "Ga", "O", "O", "O", "O", "O", "O", "O", "O", "Ga", "Ga", "Ga", "Ga", "O", "O", "O", "O", "Ga", "Ga", "Ga", "Ga", "O", "O", "O", "O", "O", "O", "O", "O", "Ga", "Ga", "Ga", "Ga", "O", "O", "O", "O", "Ga", "Ga", "Ga", "Ga", "O", "O", "O", "O", "O", "O", "O", "O", "Ga", "Ga", "Ga", "Ga", "O", "O", "O", "O", "Ga", "Ga", "Ga", "Ga", "O", "O", "O", "O", "O", "O", "O", "O", "Ga", "Ga", "Ga", "Ga", "O", "O", "O", "O", "Ga", "Ga", "Ga", "Ga", "O", "O", "O", "O", "O", "O", "O", "O", "Ga", "Ga", "Ga", "Ga", "O", "O", "O", "O", "Ga", "Ga", "Ga", "Ga", "O", "O", "O", "O", "O", "O", "O", "O", "Ga", "Ga", "Ga", "Ga", "O", "O", "O", "Ga", "O", "Ga", "Ga", "Ga", "O", "O", "O", "O", "V", "V", "V", "V", "V", "V", "V", "Ni", "Ni", "Ni", "Ni", "Ni", "Ni", "Ni", "Ni", "Ni", "Ni", "Ni", "Ni", "Ni", "Ni", "V", "V", "V", "V", "V", "V", "V", "Ni", "Ni", "Ni", "Ni", "Ni", "Ni", "Ni", "Ni", "Ni", "Ni", "Ni", "Ni", "Ni", "Ni", "V", "V", "V", "V", "V", "V", "V", "Ni", "Ni", "Ni", "Ni", "Ni", "Ni", "Ni", "Ni", "Ni", "Ni", "Ni", "Ni", "Ni", "Ni"], "cartesian_positions_angstrom": [[1.039, 6.783, -15.495], [-1.389, 5.922, -15.489], [-1.118, 1.527, -15.478], [-3.85, 5.034, -15.413], [-1.698, 10.289, -15.352], [1.2, 2.419, -15.365], [-4.078, 9.43, -15.334], [-1.869, 3.731, -14.522], [0.201, 8.971, -14.398], [0.483, 4.585, -14.388], [2.813, 5.397, -14.342], [-6.968, 6.255, -14.324], [-2.264, 8.102, -14.344], [-4.573, 7.207, -14.272], [2.017, 7.672, -13.434], [-0.37, 6.833, -13.446], [-2.644, 5.859, -13.41], [-5.111, 4.973, -13.26], [-0.236, 2.372, -13.247], [2.086, 3.293, -12.967], [-3.049, 10.158, -12.983], [-2.97, 3.673, -12.539], [3.731, 6.262, -12.355], [-1.219, 8.794, -12.378], [-6.023, 7.111, -12.36], [-0.689, 4.642, -12.345], [1.415, 5.718, -12.23], [-3.519, 7.675, -12.124], [-4.534, 3.924, -11.543], [0.031, 5.955, -10.754], [-3.138, 6.417, -10.72], [2.946, 6.181, -10.684], [-6.116, 6.419, -10.65], [-3.078, 9.818, -10.517], [1.465, 3.386, -10.487], [-1.526, 3.325, -10.274], [-1.464, 8.411, -10.201], [-4.487, 8.554, -10.098], [1.539, 8.371, -9.762], [0.006, 2.381, -9.75], [0.038, 9.397, -9.797], [-1.556, 6.504, -9.62], [-4.555, 6.684, -9.445], [1.48, 6.501, -9.409], [0.013, 0.534, -9.372], [-3.004, 10.85, -8.908], [1.521, 4.631, -8.839], [-1.575, 4.682, -8.809], [-4.564, 4.742, -8.741], [-0.041, 6.742, -8.151], [-3.036, 6.777, -8.118], [3.042, 6.72, -8.074], [-6.055, 6.774, -8.062], [-0.021, 4.807, -7.469], [3.017, 4.807, -7.466], [-3.018, 4.886, -7.396], [-6.066, 4.866, -7.4], [-1.487, 9.056, -7.206], [-3.063, 2.941, -7.079], [-4.55, 9.052, -7.147], [-0.027, 2.935, -7.045], [-3.018, 8.102, -6.82], [-0.004, 8.04, -6.791], [-1.545, 1.951, -6.786], [-6.08, 8.122, -6.775], [-3.044, 11.28, -6.285], [-4.552, 5.228, -6.24], [1.505, 5.183, -6.278], [-1.508, 5.228, -6.252], [-0.006, 7.612, -5.022], [-1.525, 1.475, -5.019], [-3.031, 7.652, -5.041], [-6.075, 7.619, -5.019], [-3.038, 10.878, -4.484], [-4.557, 4.751, -4.484], [1.519, 4.751, -4.484], [-1.519, 4.751, -4.484], [0.0, 3.757, -4.196], [-4.557, 9.885, -4.196], [-3.038, 3.757, -4.196], [-1.519, 9.885, -4.196], [0.0, 1.848, -3.866], [-4.557, 7.976, -3.866], [1.519, 7.976, -3.866], [-1.519, 7.976, -3.866], [-3.038, 12.213, -3.178], [-4.557, 6.085, -3.178], [1.519, 6.085, -3.178], [-1.519, 6.085, -3.178], [0.0, 8.141, -2.462], [-1.519, 2.013, -2.462], [-3.038, 8.141, -2.462], [-6.076, 8.141, -2.462], [0.0, 6.251, -1.775], [3.038, 6.251, -1.775], [-3.038, 6.251, -1.775], [-6.076, 6.251, -1.775], [0.0, 4.341, -1.445], [3.038, 4.341, -1.445], [-3.038, 4.341, -1.445], [-1.519, 10.469, -1.445], [0.0, 9.476, -1.156], [-1.519, 3.348, -1.156], [-3.038, 9.476, -1.156], [1.519, 3.348, -1.156], [0.0, 0.476, -0.616], [-4.557, 6.604, -0.616], [1.519, 6.604, -0.616], [-1.519, 6.604, -0.616], [0.0, 9.008, 0.616], [-1.519, 2.88, 0.616], [-3.038, 9.008, 0.616], [1.519, 2.88, 0.616], [0.0, 0.008, 1.156], [-4.557, 6.136, 1.156], [1.519, 6.136, 1.156], [-1.519, 6.136, 1.156], [0.0, 5.143, 1.445], [3.038, 5.143, 1.445], [-3.038, 5.143, 1.445], [-6.076, 5.143, 1.445], [0.0, 3.233, 1.775], [-4.557, 9.361, 1.775], [-3.038, 3.233, 1.775], [-1.519, 9.361, 1.775], [0.0, 1.343, 2.462], [-4.557, 7.471, 2.462], [1.519, 7.471, 2.462], [-1.519, 7.471, 2.462], [0.0, 9.527, 3.178], [-1.519, 3.399, 3.178], [-3.038, 9.527, 3.178], [1.519, 3.399, 3.178], [0.0, 7.636, 3.866], [-1.519, 1.509, 3.866], [-3.038, 7.636, 3.866], [-6.076, 7.636, 3.866], [0.0, 5.727, 4.196], [3.038, 5.727, 4.196], [-3.038, 5.727, 4.196], [-6.076, 5.727, 4.196], [-4.557, 4.734, 4.484], [-1.519, 4.734, 4.484], [-3.038, 10.861, 4.484], [1.519, 4.734, 4.484], [-0.001, 1.84, 5.031], [-4.559, 7.998, 5.01], [1.522, 7.973, 5.044], [-1.513, 8.008, 5.014], [-4.54, 4.271, 6.265], [-1.527, 4.245, 6.248], [-3.022, 10.448, 6.281], [1.509, 4.282, 6.252], [-4.544, 7.487, 6.762], [-1.5, 7.532, 6.777], [-0.007, 1.366, 6.799], [1.523, 7.532, 6.827], [-3.011, 6.532, 7.015], [-6.069, 6.55, 7.141], [0.004, 6.549, 7.138], [3.029, 6.545, 7.174], [3.032, 4.637, 7.41], [-0.02, 4.61, 7.404], [-1.479, 10.788, 7.46], [-3.026, 4.653, 7.451], [-4.578, 8.848, 8.025], [-1.494, 8.868, 8.085], [-0.017, 2.69, 8.101], [-2.996, 2.706, 8.188], [1.514, 4.738, 8.779], [-1.482, 4.779, 8.777], [-4.53, 4.817, 8.819], [-3.058, 10.903, 8.872], [-3.039, 8.979, 9.336], [1.5, 2.793, 9.377], [0.065, 9.068, 9.469], [-1.515, 2.917, 9.594], [-3.058, 7.136, 9.672], [0.019, 7.216, 10.008], [-6.143, 7.076, 10.07], [-1.553, 6.14, 10.152], [2.945, 7.109, 10.208], [1.428, 5.869, 10.237], [-4.483, 6.124, 10.442], [-3.017, 11.941, 10.474], [-4.533, 9.237, 10.565], [-1.44, 9.5, 10.658], [0.062, 3.047, 10.696], [-3.004, 3.493, 10.831], [0.587, 1.835, 12.08], [-4.542, 4.104, 12.177], [2.658, 6.87, 12.229], [0.004, 6.286, 12.261], [-2.293, 4.952, 12.258], [-4.721, 8.686, 12.285], [-2.199, 9.419, 12.34], [-3.077, 11.687, 12.896], [-5.204, 6.37, 13.003], [1.988, 4.719, 13.079], [-0.351, 3.828, 13.159], [-2.864, 7.268, 13.159], [-2.715, 2.81, 13.254], [-0.522, 8.174, 13.411], [-0.818, 1.566, 14.161], [1.483, 2.477, 14.229], [-3.728, 9.54, 14.243], [1.285, 6.798, 14.282], [-1.318, 10.399, 14.286], [-3.508, 5.066, 14.28], [-1.129, 5.945, 14.318], [-6.627, 6.362, 15.261], [3.16, 5.497, 15.252], [-4.292, 7.229, 15.279], [-1.6, 3.741, 15.283], [0.781, 4.608, 15.283], [-1.957, 8.133, 15.368], [0.53, 9.019, 15.386], [-4.808, 5.024, 16.402], [0.199, 2.383, 16.34], [-2.445, 5.898, 16.372], [-5.019, 9.391, 16.356], [-0.04, 6.783, 16.35], [-2.638, 10.277, 16.381], [2.386, 7.652, 16.317], [-5.599, 7.188, 17.421], [-0.57, 4.574, 17.381], [-3.222, 8.067, 17.431], [1.808, 5.453, 17.392], [-0.81, 8.949, 17.412], [4.177, 6.319, 17.409], [-2.943, 3.696, 17.398], [1.063, 7.606, 18.432], [-1.609, 11.122, 18.471], [-1.13, 2.351, 18.46], [-3.74, 5.861, 18.465], [1.228, 3.232, 18.468], [-1.321, 6.735, 18.433], [-3.999, 10.241, 18.484], [-4.286, 3.65, 19.468], [-6.935, 7.143, 19.542], [-1.88, 4.521, 19.486], [-4.533, 8.015, 19.532], [0.478, 5.399, 19.521], [-2.129, 8.913, 19.49], [2.84, 6.267, 19.546], [-5.065, 5.81, 20.54], [-0.102, 3.2, 20.601], [-2.622, 6.707, 20.499], [2.266, 4.064, 20.603], [-0.286, 7.582, 20.53], [-2.926, 11.066, 20.587], [-2.486, 2.318, 20.565]]}}, {"contact_face": "(010)", "contact_strains_percent": [2.8, -3.9], "area_angstrom2": 55.9, "formula": "Ga48Ni46O72V26", "electron_barrier_eV": 0.35, "hole_barrier_eV": 3.83, "interface_energy_J_per_m2": 1.95, "k_mesh": [4, 4, 1], "largest_force_eV_per_angstrom": 0.113, "relaxation_settled": true, "thickest_mixed_layer_angstrom": 0.0, "contact_atoms": 72, "contact_atoms_over_3.6_angstrom_from_the_semiconductors": 51, "structure_from_the_learned_potential": {"lattice_angstrom": [[4.557, 6.128, 0.0], [-4.557, 6.128, 0.0], [-1.801, -1.278, 37.236]], "species": ["V", "V", "Ni", "V", "Ni", "Ni", "Ni", "Ni", "Ni", "Ni", "Ni", "V", "Ni", "Ni", "V", "Ni", "V", "V", "O", "O", "O", "Ga", "Ga", "Ga", "O", "O", "O", "Ga", "Ga", "Ga", "O", "O", "O", "O", "O", "O", "Ga", "Ga", "Ga", "O", "O", "O", "Ga", "Ga", "Ga", "O", "O", "O", "O", "O", "O", "Ga", "Ga", "Ga", "O", "O", "O", "Ga", "Ga", "Ga", "O", "O", "O", "O", "O", "O", "Ga", "Ga", "Ga", "O", "O", "O", "Ga", "Ga", "Ga", "O", "O", "O", "O", "O", "O", "Ga", "Ga", "Ga", "O", "O", "O", "Ga", "Ga", "Ga", "O", "O", "O", "O", "O", "O", "Ga", "Ga", "Ga", "O", "O", "O", "Ga", "Ga", "Ga", "O", "O", "O", "O", "O", "O", "Ga", "Ga", "Ga", "O", "O", "O", "Ga", "Ga", "Ga", "O", "O", "O", "O", "O", "O", "Ga", "Ga", "Ga", "O", "O", "O", "Ga", "Ga", "Ga", "O", "O", "O", "V", "Ni", "V", "Ni", "V", "Ni", "Ni", "Ni", "V", "Ni", "V", "Ni", "Ni", "Ni", "V", "V", "Ni", "Ni", "V", "V", "V", "Ni", "Ni", "Ni", "Ni", "Ni", "Ni", "V", "V", "V", "Ni", "Ni", "Ni", "Ni", "Ni", "Ni", "V", "V", "V", "Ni", "Ni", "Ni", "Ni", "Ni", "Ni", "V", "V", "V", "Ni", "Ni", "Ni", "Ni", "Ni", "Ni"], "cartesian_positions_angstrom": [[2.269, 4.057, -14.233], [3.797, 6.102, -14.214], [-0.24, 8.812, -14.172], [0.698, 2.056, -14.157], [-1.812, 6.807, -14.142], [-3.279, 4.762, -14.134], [0.192, 5.354, -14.098], [1.733, 7.334, -14.082], [-1.338, 3.298, -14.063], [-0.404, 10.515, -12.48], [-3.572, 6.612, -12.461], [-0.077, 7.027, -12.454], [-2.028, 8.669, -12.417], [3.399, 7.647, -12.315], [1.514, 9.063, -12.318], [0.31, 3.71, -12.316], [-1.762, 5.146, -12.206], [2.084, 5.501, -12.138], [-0.009, 6.356, -10.756], [-2.84, 6.069, -10.735], [2.958, 6.413, -10.726], [-0.138, 9.619, -10.314], [-1.388, 3.431, -10.252], [1.453, 3.371, -10.244], [1.485, 8.572, -10.144], [-1.567, 8.482, -9.848], [0.0, 2.282, -9.702], [0.012, 0.425, -9.47], [-1.523, 6.615, -9.413], [1.507, 6.696, -9.4], [1.501, 4.725, -8.872], [-0.04, 10.841, -8.877], [-1.464, 4.682, -8.805], [0.007, 6.796, -8.13], [-3.036, 6.716, -8.109], [3.01, 6.757, -8.11], [0.009, 4.82, -7.421], [3.014, 4.837, -7.428], [-3.021, 4.827, -7.414], [1.523, 9.044, -7.218], [-1.535, 9.06, -7.136], [0.008, 2.932, -7.068], [-3.041, 8.066, -6.786], [3.042, 8.088, -6.785], [-0.006, 8.116, -6.782], [-1.512, 5.208, -6.272], [-0.001, 11.298, -6.291], [1.513, 5.216, -6.276], [3.032, 7.601, -5.037], [0.003, 7.616, -5.042], [-3.036, 7.586, -5.032], [-1.519, 4.751, -4.484], [0.0, 10.878, -4.484], [1.519, 4.751, -4.484], [-1.519, 9.885, -4.196], [0.0, 3.757, -4.196], [1.519, 9.885, -4.196], [-1.519, 7.976, -3.866], [0.0, 1.848, -3.866], [1.519, 7.976, -3.866], [-1.519, 6.085, -3.178], [0.0, 12.213, -3.178], [1.519, 6.085, -3.178], [3.038, 8.141, -2.462], [0.0, 8.141, -2.462], [-3.038, 8.141, -2.462], [3.038, 6.251, -1.775], [0.0, 6.251, -1.775], [-3.038, 6.251, -1.775], [3.038, 4.341, -1.445], [0.0, 4.341, -1.445], [-3.038, 4.341, -1.445], [-1.519, 3.348, -1.156], [0.0, 9.476, -1.156], [1.519, 3.348, -1.156], [-1.519, 6.604, -0.616], [0.0, 0.476, -0.616], [1.519, 6.604, -0.616], [-1.519, 2.88, 0.616], [0.0, 9.008, 0.616], [1.519, 2.88, 0.616], [-1.519, 6.136, 1.156], [0.0, 0.008, 1.156], [1.519, 6.136, 1.156], [3.038, 5.143, 1.445], [0.0, 5.143, 1.445], [-3.038, 5.143, 1.445], [-1.519, 9.361, 1.775], [0.0, 3.233, 1.775], [1.519, 9.361, 1.775], [-1.519, 7.471, 2.462], [0.0, 1.343, 2.462], [1.519, 7.471, 2.462], [-1.519, 3.399, 3.178], [0.0, 9.527, 3.178], [1.519, 3.399, 3.178], [3.038, 7.636, 3.866], [0.0, 7.636, 3.866], [-3.038, 7.636, 3.866], [3.038, 5.727, 4.196], [0.0, 5.727, 4.196], [-3.038, 5.727, 4.196], [-1.519, 4.734, 4.484], [0.0, 10.861, 4.484], [1.519, 4.734, 4.484], [-1.521, 8.023, 5.035], [-0.006, 1.892, 5.038], [1.526, 8.013, 5.03], [-1.513, 4.304, 6.3], [0.003, 10.397, 6.272], [1.512, 4.303, 6.29], [1.531, 7.491, 6.758], [-1.531, 7.508, 6.774], [-0.002, 1.421, 6.788], [-0.004, 6.549, 7.089], [-3.052, 6.546, 7.083], [3.051, 6.568, 7.198], [3.038, 4.663, 7.406], [-3.032, 4.658, 7.422], [-0.008, 4.662, 7.464], [1.566, 8.828, 8.087], [-1.533, 8.875, 8.101], [-0.028, 2.738, 8.133], [-0.017, 10.882, 8.8], [1.507, 4.78, 8.871], [-1.569, 4.746, 8.972], [0.023, 8.885, 9.248], [1.504, 2.888, 9.431], [-1.538, 2.876, 9.497], [-0.075, 7.07, 9.693], [-2.967, 7.146, 9.7], [3.044, 7.142, 10.115], [-4.439, 6.072, 10.148], [1.403, 6.078, 10.318], [-1.547, 6.083, 10.439], [1.237, 9.224, 10.724], [0.016, 3.114, 10.757], [-1.679, 9.466, 10.963], [-0.036, 10.071, 11.905], [-1.776, 7.95, 12.331], [3.296, 6.677, 12.325], [-3.443, 5.941, 12.336], [2.013, 4.469, 12.37], [0.023, 6.106, 12.404], [-1.64, 4.24, 12.415], [1.41, 8.207, 12.434], [0.327, 2.577, 12.474], [-0.8, 11.2, 14.118], [-1.762, 5.973, 14.138], [-1.384, 2.398, 14.125], [0.148, 4.408, 14.138], [1.702, 6.477, 14.145], [-0.258, 7.983, 14.194], [1.267, 10.017, 14.216], [0.663, 1.043, 14.268], [2.191, 3.073, 14.287], [0.42, 2.774, 15.992], [1.962, 4.819, 15.958], [3.468, 6.841, 15.964], [-1.569, 4.137, 15.947], [-0.044, 6.172, 15.933], [1.473, 8.214, 15.956], [-3.614, 5.499, 15.989], [-2.092, 7.533, 16.0], [-0.568, 9.601, 15.989], [-0.315, 7.871, 17.748], [1.204, 9.916, 17.754], [-1.832, 5.827, 17.752], [2.226, 3.114, 17.751], [3.744, 5.157, 17.755], [0.703, 1.068, 17.754], [0.179, 4.488, 17.74], [1.698, 6.524, 17.738], [-1.343, 2.439, 17.74], [3.482, 6.864, 19.518], [0.447, 2.776, 19.516], [1.965, 4.822, 19.516], [1.459, 8.206, 19.52], [-1.577, 4.121, 19.519], [-0.054, 6.167, 19.521], [-0.572, 9.588, 19.527], [-3.613, 5.504, 19.529], [-2.091, 7.541, 19.525], [-1.834, 5.817, 21.308], [-0.309, 7.867, 21.312], [1.197, 9.907, 21.303], [0.713, 1.075, 21.297], [2.251, 3.115, 21.29], [3.751, 5.167, 21.302], [-1.364, 2.442, 21.301], [0.17, 4.478, 21.287], [1.685, 6.53, 21.308]]}, "structure_relaxed_in_r2scan": {"lattice_angstrom": [[4.557, 6.128, 0.0], [-4.557, 6.128, 0.0], [-1.717, -1.272, 37.233]], "species": ["V", "V", "Ni", "V", "Ni", "Ni", "Ni", "Ni", "Ni", "Ni", "Ni", "V", "Ni", "Ni", "V", "Ni", "V", "V", "O", "O", "O", "Ga", "Ga", "Ga", "O", "O", "O", "Ga", "Ga", "Ga", "O", "O", "O", "O", "O", "O", "Ga", "Ga", "Ga", "O", "O", "O", "Ga", "Ga", "Ga", "O", "O", "O", "O", "O", "O", "Ga", "Ga", "Ga", "O", "O", "O", "Ga", "Ga", "Ga", "O", "O", "O", "O", "O", "O", "Ga", "Ga", "Ga", "O", "O", "O", "Ga", "Ga", "Ga", "O", "O", "O", "O", "O", "O", "Ga", "Ga", "Ga", "O", "O", "O", "Ga", "Ga", "Ga", "O", "O", "O", "O", "O", "O", "Ga", "Ga", "Ga", "O", "O", "O", "Ga", "Ga", "Ga", "O", "O", "O", "O", "O", "O", "Ga", "Ga", "Ga", "O", "O", "O", "Ga", "Ga", "Ga", "O", "O", "O", "O", "O", "O", "Ga", "Ga", "Ga", "O", "O", "O", "Ga", "Ga", "Ga", "O", "O", "O", "V", "Ni", "V", "Ni", "V", "Ni", "Ni", "Ni", "V", "Ni", "V", "Ni", "Ni", "Ni", "V", "V", "Ni", "Ni", "V", "V", "V", "Ni", "Ni", "Ni", "Ni", "Ni", "Ni", "V", "V", "V", "Ni", "Ni", "Ni", "Ni", "Ni", "Ni", "V", "V", "V", "Ni", "Ni", "Ni", "Ni", "Ni", "Ni", "V", "V", "V", "Ni", "Ni", "Ni", "Ni", "Ni", "Ni"], "cartesian_positions_angstrom": [[2.215, 4.126, -14.19], [3.749, 6.152, -14.211], [-0.278, 8.88, -14.15], [0.677, 2.125, -14.18], [-1.861, 6.849, -14.131], [-3.307, 4.83, -14.114], [0.109, 5.318, -14.065], [1.664, 7.348, -14.101], [-1.37, 3.296, -14.088], [-0.42, 10.588, -12.438], [-3.586, 6.706, -12.439], [-0.102, 7.065, -12.54], [-2.066, 8.748, -12.394], [3.306, 7.556, -12.294], [1.519, 9.144, -12.375], [0.198, 3.67, -12.246], [-1.864, 5.138, -12.183], [1.868, 5.517, -12.091], [0.056, 6.384, -10.801], [-2.849, 6.095, -10.705], [2.946, 6.345, -10.708], [-0.092, 9.618, -10.321], [-1.375, 3.403, -10.234], [1.449, 3.367, -10.221], [1.516, 8.568, -10.074], [-1.545, 8.485, -9.857], [0.019, 2.263, -9.64], [0.035, 0.401, -9.509], [-1.49, 6.623, -9.426], [1.522, 6.706, -9.402], [1.508, 4.717, -8.827], [-0.018, 10.838, -8.845], [-1.448, 4.692, -8.795], [0.019, 6.804, -8.123], [-3.009, 6.72, -8.095], [3.015, 6.756, -8.089], [0.019, 4.83, -7.423], [3.023, 4.851, -7.435], [-3.011, 4.844, -7.424], [1.535, 9.064, -7.16], [-1.529, 9.073, -7.103], [0.016, 2.945, -7.019], [-3.034, 8.068, -6.794], [3.053, 8.089, -6.788], [0.002, 8.126, -6.788], [-1.503, 5.215, -6.256], [0.006, 11.308, -6.274], [1.519, 5.223, -6.257], [3.034, 7.617, -5.021], [0.004, 7.634, -5.031], [-3.033, 7.605, -5.021], [-1.519, 4.751, -4.484], [0.0, 10.878, -4.484], [1.519, 4.751, -4.484], [-1.519, 9.885, -4.196], [0.0, 3.757, -4.196], [1.519, 9.885, -4.196], [-1.519, 7.976, -3.866], [0.0, 1.848, -3.866], [1.519, 7.976, -3.866], [-1.519, 6.085, -3.178], [0.0, 12.213, -3.178], [1.519, 6.085, -3.178], [3.038, 8.141, -2.462], [0.0, 8.141, -2.462], [-3.038, 8.141, -2.462], [3.038, 6.251, -1.775], [0.0, 6.251, -1.775], [-3.038, 6.251, -1.775], [3.038, 4.341, -1.445], [0.0, 4.341, -1.445], [-3.038, 4.341, -1.445], [-1.519, 3.348, -1.156], [0.0, 9.476, -1.156], [1.519, 3.348, -1.156], [-1.519, 6.604, -0.616], [0.0, 0.476, -0.616], [1.519, 6.604, -0.616], [-1.519, 2.88, 0.616], [0.0, 9.008, 0.616], [1.519, 2.88, 0.616], [-1.519, 6.136, 1.156], [0.0, 0.008, 1.156], [1.519, 6.136, 1.156], [3.038, 5.143, 1.445], [0.0, 5.143, 1.445], [-3.038, 5.143, 1.445], [-1.519, 9.361, 1.775], [0.0, 3.233, 1.775], [1.519, 9.361, 1.775], [-1.519, 7.471, 2.462], [0.0, 1.343, 2.462], [1.519, 7.471, 2.462], [-1.519, 3.399, 3.178], [0.0, 9.527, 3.178], [1.519, 3.399, 3.178], [3.038, 7.636, 3.866], [0.0, 7.636, 3.866], [-3.038, 7.636, 3.866], [3.038, 5.727, 4.196], [0.0, 5.727, 4.196], [-3.038, 5.727, 4.196], [-1.519, 4.734, 4.484], [0.0, 10.861, 4.484], [1.519, 4.734, 4.484], [-1.523, 7.996, 5.021], [-0.008, 1.868, 5.025], [1.522, 7.988, 5.016], [-1.529, 4.287, 6.281], [-0.01, 10.385, 6.254], [1.5, 4.279, 6.267], [1.51, 7.473, 6.761], [-1.546, 7.481, 6.776], [-0.016, 1.398, 6.79], [-0.02, 6.512, 7.041], [-3.068, 6.513, 7.037], [3.034, 6.539, 7.146], [3.021, 4.633, 7.408], [-3.048, 4.628, 7.437], [-0.027, 4.631, 7.47], [1.524, 8.806, 8.067], [-1.547, 8.85, 8.073], [-0.047, 2.715, 8.115], [-0.038, 10.868, 8.784], [1.492, 4.756, 8.834], [-1.586, 4.729, 8.933], [-0.019, 8.853, 9.271], [1.483, 2.864, 9.431], [-1.581, 2.868, 9.514], [-0.094, 7.024, 9.669], [-2.986, 7.124, 9.662], [3.023, 7.129, 10.074], [-4.46, 6.068, 10.147], [1.399, 6.053, 10.3], [-1.572, 6.079, 10.457], [1.244, 9.189, 10.674], [-0.011, 3.107, 10.741], [-1.659, 9.388, 10.869], [-0.042, 10.026, 11.914], [-1.816, 7.902, 12.373], [3.272, 6.656, 12.322], [-3.505, 5.875, 12.324], [2.119, 4.448, 12.314], [0.104, 6.153, 12.39], [-1.563, 4.312, 12.402], [1.45, 8.271, 12.448], [0.291, 2.613, 12.483], [-0.736, 11.239, 14.096], [-1.722, 6.001, 14.091], [-1.347, 2.444, 14.116], [0.2, 4.455, 14.106], [1.738, 6.512, 14.157], [-0.216, 8.015, 14.212], [1.298, 10.055, 14.223], [0.733, 1.103, 14.225], [2.259, 3.123, 14.281], [0.462, 2.825, 15.969], [1.999, 4.858, 15.967], [3.522, 6.881, 15.963], [-1.508, 4.19, 15.936], [0.002, 6.198, 15.926], [1.519, 8.232, 15.957], [-3.569, 5.556, 15.976], [-2.07, 7.56, 15.983], [-0.528, 9.651, 15.988], [-0.276, 7.906, 17.742], [1.252, 9.957, 17.73], [-1.791, 5.87, 17.758], [2.279, 3.142, 17.738], [3.802, 5.197, 17.752], [0.754, 1.109, 17.745], [0.213, 4.528, 17.747], [1.725, 6.555, 17.738], [-1.31, 2.483, 17.729], [3.524, 6.9, 19.503], [0.486, 2.807, 19.52], [2.002, 4.854, 19.522], [1.501, 8.242, 19.506], [-1.531, 4.16, 19.512], [-0.014, 6.199, 19.525], [-0.541, 9.634, 19.515], [-3.579, 5.554, 19.523], [-2.061, 7.585, 19.529], [-1.806, 5.847, 21.321], [-0.282, 7.902, 21.31], [1.224, 9.936, 21.289], [0.76, 1.113, 21.309], [2.308, 3.168, 21.306], [3.806, 5.217, 21.288], [-1.335, 2.475, 21.27], [0.19, 4.495, 21.286], [1.711, 6.574, 21.293]]}}, {"contact_face": "(001)", "contact_strains_percent": [5.3, 0.1], "area_angstrom2": 55.9, "formula": "Ga49Ni36O79V24", "electron_barrier_eV": 0.12, "hole_barrier_eV": 4.07, "interface_energy_J_per_m2": 0.4, "rough_electron_barriers_at_the_semiconductors_upper_and_lower_faces_from_the_field_in_its_middle_eV": [0.35, -0.11], "k_mesh": [4, 4, 1], "largest_force_eV_per_angstrom": 0.048, "relaxation_settled": true, "thickest_mixed_layer_angstrom": 0.4, "contact_atoms": 60, "contact_atoms_over_3.6_angstrom_from_the_semiconductors": 32, "structure_from_the_learned_potential": {"lattice_angstrom": [[4.557, 6.128, 0.0], [-4.557, 6.128, 0.0], [-0.55, -2.775, 36.836]], "species": ["Ni", "Ni", "Ni", "Ni", "Ni", "Ni", "Ni", "Ni", "Ni", "Ni", "Ni", "Ni", "V", "V", "V", "V", "V", "V", "O", "O", "O", "O", "O", "O", "O", "Ga", "Ga", "Ga", "O", "O", "O", "Ga", "Ga", "Ga", "O", "O", "O", "O", "O", "O", "Ga", "Ga", "Ga", "O", "O", "O", "Ga", "Ga", "Ga", "O", "O", "O", "O", "O", "O", "Ga", "Ga", "Ga", "O", "O", "O", "Ga", "Ga", "Ga", "O", "O", "O", "O", "O", "O", "Ga", "Ga", "Ga", "O", "O", "O", "Ga", "Ga", "Ga", "O", "O", "O", "O", "O", "O", "Ga", "Ga", "Ga", "O", "O", "O", "Ga", "Ga", "Ga", "O", "O", "O", "O", "O", "O", "Ga", "Ga", "Ga", "O", "O", "O", "Ga", "Ga", "Ga", "O", "O", "O", "O", "O", "O", "Ga", "Ga", "Ga", "O", "O", "O", "Ga", "Ga", "Ga", "O", "O", "O", "O", "O", "O", "Ga", "Ga", "Ga", "O", "O", "O", "Ga", "Ga", "Ga", "O", "O", "O", "O", "O", "V", "V", "Ga", "O", "V", "V", "V", "V", "Ni", "Ni", "Ni", "Ni", "Ni", "Ni", "Ni", "Ni", "Ni", "Ni", "Ni", "Ni", "V", "V", "V", "V", "V", "V", "Ni", "Ni", "Ni", "Ni", "Ni", "Ni", "Ni", "Ni", "Ni", "Ni", "Ni", "Ni", "V", "V", "V", "V", "V", "V"], "cartesian_positions_angstrom": [[-0.736, 9.609, -15.277], [-0.729, 3.448, -15.258], [-3.785, 5.52, -15.179], [2.321, 7.544, -15.181], [-2.223, 7.569, -15.091], [0.744, 5.518, -15.079], [3.087, 5.484, -14.036], [1.567, 9.608, -14.009], [-1.586, 5.482, -14.01], [0.094, 7.652, -14.0], [1.511, 3.481, -13.955], [0.02, 1.408, -13.928], [-0.848, 9.592, -12.983], [-0.652, 3.641, -12.974], [2.368, 7.352, -12.748], [-3.741, 5.625, -12.679], [0.511, 5.846, -12.476], [-1.963, 7.219, -12.421], [2.141, 2.931, -12.083], [-2.063, 2.94, -11.957], [-0.022, 10.348, -11.547], [0.018, 4.285, -11.298], [2.085, 6.293, -11.21], [-0.6, 6.749, -11.152], [-3.148, 6.364, -10.853], [1.366, 3.37, -10.3], [-1.562, 3.335, -10.159], [-0.106, 9.428, -9.958], [-0.099, 2.234, -9.876], [1.434, 8.509, -9.679], [-1.686, 8.573, -9.644], [-1.601, 6.623, -9.517], [1.502, 6.625, -9.435], [0.11, 0.471, -9.393], [-1.587, 4.726, -8.915], [1.462, 4.725, -8.918], [-0.047, 10.888, -8.806], [-0.046, 6.754, -8.196], [3.024, 6.75, -8.186], [-3.019, 6.744, -8.088], [-0.006, 4.838, -7.464], [3.024, 4.857, -7.398], [-3.038, 4.845, -7.364], [-0.005, 2.929, -7.189], [1.507, 9.068, -7.087], [-1.5, 9.093, -7.067], [3.037, 8.086, -6.799], [-0.005, 8.058, -6.785], [-3.03, 8.121, -6.78], [-1.498, 5.195, -6.292], [-0.008, 11.37, -6.268], [1.498, 5.214, -6.298], [3.04, 7.599, -5.056], [-0.001, 7.573, -5.043], [-3.041, 7.605, -5.048], [-1.519, 4.751, -4.484], [0.0, 10.878, -4.484], [1.519, 4.751, -4.484], [-1.519, 9.885, -4.196], [0.0, 3.757, -4.196], [1.519, 9.885, -4.196], [-1.519, 7.976, -3.866], [0.0, 1.848, -3.866], [1.519, 7.976, -3.866], [-1.519, 6.085, -3.178], [0.0, 12.213, -3.178], [1.519, 6.085, -3.178], [3.038, 8.141, -2.462], [0.0, 8.141, -2.462], [-3.038, 8.141, -2.462], [3.038, 6.251, -1.775], [0.0, 6.251, -1.775], [-3.038, 6.251, -1.775], [3.038, 4.341, -1.445], [0.0, 4.341, -1.445], [-3.038, 4.341, -1.445], [-1.519, 3.348, -1.156], [0.0, 9.476, -1.156], [1.519, 3.348, -1.156], [-1.519, 6.604, -0.616], [0.0, 0.476, -0.616], [1.519, 6.604, -0.616], [-1.519, 2.88, 0.616], [0.0, 9.008, 0.616], [1.519, 2.88, 0.616], [-1.519, 6.136, 1.156], [0.0, 0.008, 1.156], [1.519, 6.136, 1.156], [3.038, 5.143, 1.445], [0.0, 5.143, 1.445], [-3.038, 5.143, 1.445], [-1.519, 9.361, 1.775], [0.0, 3.233, 1.775], [1.519, 9.361, 1.775], [-1.519, 7.471, 2.462], [0.0, 1.343, 2.462], [1.519, 7.471, 2.462], [-1.519, 3.399, 3.178], [0.0, 9.527, 3.178], [1.519, 3.399, 3.178], [3.038, 7.636, 3.866], [0.0, 7.636, 3.866], [-3.038, 7.636, 3.866], [3.038, 5.727, 4.196], [0.0, 5.727, 4.196], [-3.038, 5.727, 4.196], [-1.519, 4.734, 4.484], [0.0, 10.861, 4.484], [1.519, 4.734, 4.484], [-1.516, 7.995, 5.062], [-0.002, 1.882, 5.036], [1.52, 8.015, 5.047], [-1.526, 4.276, 6.28], [0.005, 10.408, 6.288], [1.52, 4.255, 6.264], [-0.003, 1.398, 6.779], [1.52, 7.554, 6.8], [-1.512, 7.515, 6.819], [-3.046, 6.537, 7.136], [3.032, 6.542, 7.145], [0.018, 6.542, 7.159], [3.033, 4.618, 7.388], [-0.0, 4.623, 7.392], [-3.035, 4.634, 7.427], [-0.002, 2.735, 8.1], [-1.508, 8.868, 8.151], [1.505, 8.878, 8.159], [1.534, 4.76, 8.809], [-1.514, 4.805, 8.868], [-0.035, 10.893, 8.918], [-1.529, 2.94, 9.46], [1.553, 2.866, 9.456], [-0.028, 9.052, 9.611], [-3.017, 7.126, 9.799], [3.014, 7.182, 9.824], [-0.039, 7.171, 9.88], [1.495, 6.198, 9.952], [-0.014, 0.09, 10.054], [-1.537, 6.1, 10.283], [0.023, 3.13, 10.67], [1.535, 9.377, 10.814], [-1.557, 9.226, 10.906], [1.365, 5.46, 11.629], [0.062, 11.991, 11.858], [0.528, 3.924, 12.2], [1.981, 9.146, 12.563], [-1.419, 5.359, 12.633], [2.454, 7.474, 12.651], [-1.871, 8.824, 12.735], [-3.492, 6.899, 13.132], [-0.587, 10.812, 13.156], [0.92, 6.542, 13.215], [0.232, 8.826, 14.196], [0.288, 2.711, 14.194], [3.298, 6.842, 14.28], [-2.936, 4.757, 14.297], [1.865, 4.708, 14.301], [-1.285, 6.922, 14.323], [-0.495, 4.793, 15.368], [2.532, 8.9, 15.455], [-2.024, 8.863, 15.474], [-3.566, 6.833, 15.492], [-0.513, 10.925, 15.516], [1.019, 6.805, 15.508], [1.76, 4.776, 16.745], [3.285, 6.843, 16.735], [0.24, 8.861, 16.704], [0.224, 2.756, 16.705], [-2.784, 4.778, 16.744], [-1.278, 6.824, 16.731], [-2.046, 8.872, 17.951], [-0.51, 10.912, 17.977], [1.005, 6.827, 17.969], [-3.562, 6.83, 17.966], [2.515, 8.872, 17.958], [-0.516, 4.778, 17.933], [1.764, 4.787, 19.166], [3.279, 6.828, 19.149], [0.235, 8.868, 19.158], [0.234, 2.742, 19.179], [-2.794, 4.793, 19.197], [-1.279, 6.823, 19.134], [0.998, 6.83, 20.407], [2.498, 8.882, 20.385], [-0.495, 10.894, 20.42], [-0.504, 4.769, 20.392], [-3.565, 6.834, 20.413], [-2.061, 8.876, 20.367]]}, "structure_relaxed_in_r2scan": {"lattice_angstrom": [[4.557, 6.128, 0.0], [-4.557, 6.128, 0.0], [-0.574, -2.718, 36.811]], "species": ["Ni", "Ni", "Ni", "Ni", "Ni", "Ni", "Ni", "Ni", "Ni", "Ni", "Ni", "Ni", "V", "V", "V", "V", "V", "V", "O", "O", "O", "O", "O", "O", "O", "Ga", "Ga", "Ga", "O", "O", "O", "Ga", "Ga", "Ga", "O", "O", "O", "O", "O", "O", "Ga", "Ga", "Ga", "O", "O", "O", "Ga", "Ga", "Ga", "O", "O", "O", "O", "O", "O", "Ga", "Ga", "Ga", "O", "O", "O", "Ga", "Ga", "Ga", "O", "O", "O", "O", "O", "O", "Ga", "Ga", "Ga", "O", "O", "O", "Ga", "Ga", "Ga", "O", "O", "O", "O", "O", "O", "Ga", "Ga", "Ga", "O", "O", "O", "Ga", "Ga", "Ga", "O", "O", "O", "O", "O", "O", "Ga", "Ga", "Ga", "O", "O", "O", "Ga", "Ga", "Ga", "O", "O", "O", "O", "O", "O", "Ga", "Ga", "Ga", "O", "O", "O", "Ga", "Ga", "Ga", "O", "O", "O", "O", "O", "O", "Ga", "Ga", "Ga", "O", "O", "O", "Ga", "Ga", "Ga", "O", "O", "O", "O", "O", "V", "V", "Ga", "O", "V", "V", "V", "V", "Ni", "Ni", "Ni", "Ni", "Ni", "Ni", "Ni", "Ni", "Ni", "Ni", "Ni", "Ni", "V", "V", "V", "V", "V", "V", "Ni", "Ni", "Ni", "Ni", "Ni", "Ni", "Ni", "Ni", "Ni", "Ni", "Ni", "Ni", "V", "V", "V", "V", "V", "V"], "cartesian_positions_angstrom": [[-0.717, 9.56, -15.276], [-0.696, 3.395, -15.246], [-3.764, 5.456, -15.165], [2.362, 7.507, -15.199], [-2.196, 7.506, -15.074], [0.773, 5.477, -15.044], [3.156, 5.455, -14.043], [1.576, 9.536, -14.019], [-1.581, 5.401, -13.966], [0.102, 7.602, -13.976], [1.562, 3.422, -13.93], [0.059, 1.346, -13.907], [-0.802, 9.567, -12.972], [-0.627, 3.582, -12.959], [2.321, 7.306, -12.804], [-3.68, 5.556, -12.678], [0.46, 5.837, -12.368], [-2.038, 7.274, -12.49], [2.189, 3.001, -11.998], [-1.963, 2.814, -11.895], [0.067, 10.311, -11.526], [-0.009, 4.27, -11.226], [2.028, 6.252, -11.166], [-0.646, 6.823, -11.152], [-3.155, 6.371, -10.818], [1.386, 3.378, -10.259], [-1.525, 3.336, -10.145], [-0.086, 9.415, -9.946], [-0.068, 2.257, -9.742], [1.462, 8.53, -9.595], [-1.669, 8.592, -9.558], [-1.618, 6.638, -9.542], [1.52, 6.647, -9.414], [0.123, 0.47, -9.393], [-1.58, 4.732, -8.863], [1.476, 4.73, -8.848], [-0.043, 10.888, -8.776], [-0.036, 6.762, -8.167], [3.029, 6.753, -8.138], [-3.024, 6.749, -8.052], [-0.011, 4.859, -7.464], [3.017, 4.862, -7.404], [-3.034, 4.857, -7.374], [-0.007, 2.961, -7.086], [1.508, 9.088, -7.01], [-1.503, 9.11, -6.982], [3.037, 8.095, -6.798], [-0.006, 8.068, -6.789], [-3.032, 8.126, -6.782], [-1.503, 5.218, -6.264], [-0.007, 11.377, -6.246], [1.498, 5.234, -6.267], [3.04, 7.615, -5.03], [-0.001, 7.593, -5.02], [-3.04, 7.619, -5.022], [-1.519, 4.751, -4.484], [0.0, 10.878, -4.484], [1.519, 4.751, -4.484], [-1.519, 9.885, -4.196], [0.0, 3.757, -4.196], [1.519, 9.885, -4.196], [-1.519, 7.976, -3.866], [0.0, 1.848, -3.866], [1.519, 7.976, -3.866], [-1.519, 6.085, -3.178], [0.0, 12.213, -3.178], [1.519, 6.085, -3.178], [3.038, 8.141, -2.462], [0.0, 8.141, -2.462], [-3.038, 8.141, -2.462], [3.038, 6.251, -1.775], [0.0, 6.251, -1.775], [-3.038, 6.251, -1.775], [3.038, 4.341, -1.445], [0.0, 4.341, -1.445], [-3.038, 4.341, -1.445], [-1.519, 3.348, -1.156], [0.0, 9.476, -1.156], [1.519, 3.348, -1.156], [-1.519, 6.604, -0.616], [0.0, 0.476, -0.616], [1.519, 6.604, -0.616], [-1.519, 2.88, 0.616], [0.0, 9.008, 0.616], [1.519, 2.88, 0.616], [-1.519, 6.136, 1.156], [0.0, 0.008, 1.156], [1.519, 6.136, 1.156], [3.038, 5.143, 1.445], [0.0, 5.143, 1.445], [-3.038, 5.143, 1.445], [-1.519, 9.361, 1.775], [0.0, 3.233, 1.775], [1.519, 9.361, 1.775], [-1.519, 7.471, 2.462], [0.0, 1.343, 2.462], [1.519, 7.471, 2.462], [-1.519, 3.399, 3.178], [0.0, 9.527, 3.178], [1.519, 3.399, 3.178], [3.038, 7.636, 3.866], [0.0, 7.636, 3.866], [-3.038, 7.636, 3.866], [3.038, 5.727, 4.196], [0.0, 5.727, 4.196], [-3.038, 5.727, 4.196], [-1.519, 4.734, 4.484], [0.0, 10.861, 4.484], [1.519, 4.734, 4.484], [-1.517, 7.977, 5.037], [-0.002, 1.863, 5.011], [1.52, 7.995, 5.024], [-1.526, 4.262, 6.254], [0.007, 10.394, 6.264], [1.517, 4.243, 6.238], [-0.005, 1.388, 6.778], [1.521, 7.544, 6.803], [-1.517, 7.503, 6.823], [-3.048, 6.513, 7.065], [3.032, 6.519, 7.069], [0.016, 6.522, 7.086], [3.034, 4.597, 7.391], [-0.006, 4.606, 7.401], [-3.032, 4.616, 7.439], [-0.001, 2.728, 8.066], [-1.517, 8.859, 8.118], [1.506, 8.87, 8.129], [1.533, 4.759, 8.768], [-1.523, 4.794, 8.834], [-0.038, 10.882, 8.878], [-1.531, 2.94, 9.492], [1.548, 2.855, 9.451], [-0.025, 9.038, 9.63], [-3.022, 7.107, 9.733], [3.013, 7.168, 9.748], [-0.05, 7.149, 9.816], [1.489, 6.196, 9.932], [-0.018, 0.087, 10.026], [-1.549, 6.094, 10.307], [0.031, 3.151, 10.628], [1.53, 9.339, 10.791], [-1.558, 9.208, 10.85], [1.407, 5.436, 11.579], [0.047, 11.983, 11.814], [0.565, 3.897, 12.221], [1.956, 9.1, 12.594], [-1.419, 5.307, 12.636], [2.477, 7.436, 12.618], [-1.876, 8.832, 12.695], [-3.517, 6.869, 13.142], [-0.617, 10.88, 13.154], [0.931, 6.464, 13.166], [0.225, 8.846, 14.119], [0.305, 2.698, 14.211], [3.308, 6.851, 14.284], [-2.946, 4.759, 14.304], [1.858, 4.734, 14.31], [-1.284, 6.941, 14.268], [-0.532, 4.801, 15.315], [2.541, 8.903, 15.454], [-2.019, 8.877, 15.424], [-3.552, 6.828, 15.483], [-0.514, 10.926, 15.509], [1.021, 6.831, 15.473], [1.76, 4.788, 16.726], [3.286, 6.842, 16.736], [0.248, 8.885, 16.669], [0.217, 2.766, 16.684], [-2.768, 4.794, 16.746], [-1.272, 6.828, 16.697], [-2.04, 8.885, 17.923], [-0.497, 10.921, 17.979], [1.003, 6.847, 17.95], [-3.563, 6.839, 17.967], [2.518, 8.883, 17.963], [-0.503, 4.785, 17.91], [1.772, 4.8, 19.132], [3.289, 6.835, 19.132], [0.24, 8.874, 19.13], [0.23, 2.751, 19.171], [-2.78, 4.808, 19.197], [-1.277, 6.832, 19.098], [1.003, 6.847, 20.379], [2.512, 8.888, 20.396], [-0.484, 10.9, 20.413], [-0.493, 4.778, 20.378], [-3.559, 6.85, 20.422], [-2.057, 8.888, 20.344]]}}], "notes_on_the_results": {"notes": ["in cell 4 the two interfaces together hold much more O than the semiconductor's formula gives, as the search could add and remove atoms; a real contact with less O to draw on could have another barrier", "at electron barriers under 0.31 eV the Fermi level is inside r²SCAN's own conduction band, whose electrons may hold the barrier up", "the search could add or remove atoms at the chemical potentials given, as if from a reservoir, and the interface energy includes what that gained; had the two crystals been their only source, with pure elements left over, the same cells would give 2.10 J/m², or less if those elements reacted in turn", "the valence edge is the highest level on the k-mesh, without spin–orbit coupling, so the gap and the hole barrier may be a little over this method's converged values"]}, "run_times": ["structure search with the learned potential PET-MAD, 8 runs (182 to 267 atoms): 802 to 1,817 s each on 16 vCPUs (AMD EPYC, Intel Xeon).", "r²SCAN relaxation, 4 runs (188 to 252 atoms): 619 to 946 s each on 16 vCPUs (Intel Xeon).", "r²SCAN single point (251 atoms): 1,963 s on 60 vCPUs (Intel Xeon).", "r²SCAN single point (252 atoms): 456 s on 60 vCPUs (Intel Xeon).", "r²SCAN single point, 2 runs (188 to 192 atoms): 282 to 402 s each on 16 vCPUs (Intel Xeon)."]}